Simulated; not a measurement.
{"formula": "WCoP", "space_group": "P-62m", "property": "optical response and colour of a metal", "method": {"name": "r²SCAN", "program": "dft", "known_error": "In our tests on 21 metals, its reflectance near 633 nm missed the measured one by 4 percentage points in the median, but by 19 to 28 in copper, TiN and AuAl₂, and in an earlier test by 38 in VN."}, "notes": ["The spectrum is that of independent particles, without local fields or spin–orbit coupling. The free electrons' damping isn't calculated, but taken as 0.1 eV. The transitions between bands are smeared by 0.1 eV, and their lifetimes, which would smooth peaks and dips, are left out.", "A reflectance is a flat surface's at normal incidence, and the colour is that of its mirror reflection in daylight. They and ε are means over polarisations. The film is free-standing and has that mean ε, and the sunlight is AM1.5G. The sphere is far smaller than the wavelength, and a value for a range is a mean over photon energy.", "The lowest plasmon is taken as the first energy at which ε₁ rises through zero with an ε₂ under 2, or under 5 if that zero is sharp.", "The remaining notes are on the crystal's structure and ground state.", "r²SCAN puts the magnetic metals Cr, Fe and Co too low in energy beside many of their compounds, so one that has been made can seem unstable, most of all where that element is among its competing phases."], "structure": {"cell": {"a": 5.749, "c": 3.773}, "sites": [["W", "3f", 0.4094, 0, 0], ["Co", "3g", 0.7407, 0, 0.5], ["P", "1a", 0, 0, 0], ["P", "2d", "1/3", "2/3", 0.5]], "relaxed_in": "r²SCAN", "starting_structure": "a calculated one from the Open Quantum Materials Database"}, "values": {"unscreened_plasma_energy_of_free_electrons_eV": 2.35, "least_unscreened_plasma_energy_over_polarisations_eV": 2.27, "polarisation_of_plasmon_and_onset": "none, as they are those of the mean ε", "lowest_plasmon_eV": null, "interband_onset_eV": null, "reflectance_percent": {"450 nm": 47, "550 nm": 49, "633 nm": 50, "650 nm": 52}, "permittivity_at_633_nm": {"ε1": 5.5, "ε2": 21}, "interband_ε2": {"0.5 eV": 57, "0.75 eV": 30, "1 eV": 38, "1.25 eV": 34, "1.5 eV": 35, "2 eV": 20, "3 eV": 18, "5 eV": 12}, "colour_CIELAB": {"L*": 76, "a*": -1, "b*": 2, "C*": 2}, "sunlight_absorbed_by_an_opaque_piece_percent": 46, "daylight_through_a_10_nm_film_percent": 21, "width_of_hyperbolic_range_eV": 0.0, "absorption_of_a_small_sphere_in_water_um2_per_um3": {"400 to 700 nm": 11, "700 to 1350 nm": 3.6}, "mean_interband_ε2_from_800_to_2500_nm": 36}, "ground_state": {"method": "r²SCAN", "program": "dft", "energy_above_hull_meV_per_atom": 9, "magnetic_order": "none"}, "notes_on_the_results": {"notes": ["The free electrons' plasma energy is 2.35 eV (2.4 across c and 2.3 along c). The mean ε₁ first rises through zero at 0.27 eV, but with an ε₂ of 68 that is too damped to count as a plasmon. The mean ε has no plasmon up to 24 eV.", "Up to 8 eV, the mean ε₂ of the transitions between bands has a local peak of 40 at 1.1 eV. It is already over 1 at 0.3 eV, the lowest energy that is looked at, so no onset is given.", "At 633 nm, depending on the polarisation, it reflects 52% across c and 47% along c, a contrast of 5 points.", "The absorption of a small sphere of it in water has no strong, clear peak between 0.5 and 5 eV, but rises to 39 μm² per μm³ by 5 eV. The sphere's plasmon needs ε₁ near −3.5 and a small ε₂.", "From 4.84 eV to 5.69 eV, ε₁ is negative for one polarisation and positive for another, and that is the widest of several such stretches. But to count as hyperbolic it has to be larger in size than ε₂ in both, and no such range is 0.05 eV wide. Within that stretch it comes nearest at 5.56 eV, where ε is −0.50 + 10i across c and 1.8 + 12i along c."]}, "run_times": {"this_property": ["r²SCAN single point with independent-particle optics (9 atoms, 768 k-points, 122 bands, k·p interpolation between the k-points): 83 s on 4 vCPUs (AMD EPYC)."]}}